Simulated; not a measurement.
{"step": "CH2C(O)CHC(O)O* + O* → CHC(O)CHC(O)O* + OH*", "face": "Rh(100)", "about": "Part of a network of reactions for the thermal atomic layer deposition of Rh on itself. The slab was cut from the crystal at rev-vdW-DF2's lattice (a = 3.811 Å), and is 7.6 Å thick, with its lowest 60% of atoms held. In rev-vdW-DF2 its surface energy is 14% above that of the lowest face that was tried, (111). In rev-vdW-DF2's tests of this slab with Cl, CO and an adatom, a finer k-mesh than the energies' moved an energy of adsorption by up to 0.01 eV (0.6%), a wider cell (where the site was the same) by 0.007 eV (0.4%), and more held layers by 0.02 eV (1.1%), where the percentages are of those energies' mean size.", "method": "Plane-wave PAW DFT in our DFT code. rev-vdW-DF2 made the structures and vibrations, from starts that learned potentials proposed, and r²SCAN+rVV10, optB88-vdW and RPBE are single points on those structures. optB88-vdW is close kin to rev-vdW-DF2, so their agreement shows little, and RPBE has no dispersion, so it binds large fragments too weakly. A star marks what is adsorbed. Each fragment is alone in its cell on a clean face, where a film that grows is crowded and rough. Energies are electronic, with no zero-point energy unless they say so. The slab is Rh80, with its lowest 48 atoms held, in a cell of 1.16 nm² by 25 Å, with a dipole correction. Its k-mesh is 2×2 shifted for structures and 3×3 for energies, which are extrapolated from a Gaussian smearing of 0.2 eV. Each energy had a search for lower electronic states. rev-vdW-DF2's also tested for a magnet, and the other methods have spin only where it found one. Wavenumbers are with the slab held still, so by the reduced mass the stretch of a bond to one of its atoms is too low, by up to about half where that atom is much the lighter. Reactants and products are each at their lowest found, and apart, from runs that aren't among those timed here. Atoms count as bonded within 1.22 times the sum of their covalent radii plus 0.1 Å, and hollows of different stacking aren't told apart.", "search": "The learned potential PET-MAD began 18 scans and 40 guesses with the bonds half made, and refined the lowest, which it also tried at 24 other places. Another learned potential climbed from 32 copies of the lowest tops. DFT tried 1 of the lowest paths, and a lower one may exist. Moves between sites and conformers are taken to be faster than the step. One calculator jumped between all these structures, which is the likely cause of any warning on its trajectory's energy.", "known_errors": ["Against 15 barriers of small molecules on Ru, Rh, Ir and NiAl, derived from measurements (three are those of functionals that match molecular beams, one of them RPBE), the mean absolute error was 0.41 eV (46% of the mean size) in rev-vdW-DF2, 0.50 (55%) in r²SCAN+rVV10, 0.35 (39%) in optB88-vdW and 0.16 (18%) in RPBE. On average rev-vdW-DF2 put the 7 from the gas 0.56 eV (77%) too low, the 5 splittings on the surface 0.29 eV (31%) too low and the 3 recombinations 0.28 eV (22%) too high. In rev-vdW-DF2, 29 differences between them of over 0.2 eV (0.87 on average) were 58% off, and 86% had the right sign. So rev-vdW-DF2 missed our pass mark (0.2 eV and 25%, with differences under 50% off and 85% right in sign). RPBE met it. Trends between faces are barely tested. No measured case had a halogen, a precursor or a large ligand, or was on Mo or a silicide.", "A random 162 steps were searched again on PET-MAD alone, about three times as hard and from another seed. In rev-vdW-DF2 its top was over 0.1 eV lower (about 14% of a typical barrier) in 24, and that much higher in 11. Only 10 of the lower ones were converged saddles that lead to the products, and those were at most 0.5 eV lower.", "As a test of the program alone, VASP made r²SCAN+rVV10 single points on the same structures for 1099 steps of smaller fragments without spin. Its barriers differed from our DFT code's by a mean 0.004 eV (0.6% of their mean size), and by at most 0.03."], "outcome": "The top is a saddle that was converged on DFT's forces, with a negative curvature along its mode. DFT relaxations from its two sides gave the structures before and after it. Those could stop at 0.05 eV/Å, so either may be a shelf and no true minimum.", "top_above_the_reactants_eV": {"rev-vdW-DF2": 1.34, "r²SCAN+rVV10": 1.46, "optB88-vdW": 1.38, "RPBE": 1.37, "range": "0.12 eV, 9% of their mean size (0.12 eV without RPBE)"}, "reaction_energy_eV": {"rev-vdW-DF2": 0.24, "r²SCAN+rVV10": 0.29, "optB88-vdW": 0.28, "RPBE": 0.1, "range": "0.19 eV, 84% of their mean size (0.05 eV without RPBE)", "signs": "agree"}, "rates": {"about": "By transition-state theory, at kT/h over the highest in free energy of the top and the two sides, with no tunnelling, diffusion or count of equivalent paths. Where two fragments meet, a constant is per site, and is to be multiplied by both coverages. The adsorbate's atoms vibrate harmonically on a rigid slab, with imaginary modes and those under 50 cm⁻¹ raised to that, which understates the entropy of what is loosely bound.", "°C": [200, 300, 400], "forward": {"rev-vdW-DF2_zero_point_change_to_the_top_eV": -0.15, "rev-vdW-DF2_prefactor_over_the_top_at_300_°C_per_s": "2.6e+12", "log10_rate_constant_per_s": {"rev-vdW-DF2": [-0.3, 2.0, 3.6], "r²SCAN+rVV10": [-1.6, 0.9, 2.6], "optB88-vdW": [-0.7, 1.6, 3.2], "RPBE": [-0.6, 1.7, 3.3], "range": [1.3, 1.1, 1.0], "range_without_RPBE": [1.3, 1.1, 1.0]}}, "backward": {"rev-vdW-DF2_zero_point_change_to_the_top_eV": -0.13, "rev-vdW-DF2_prefactor_over_the_top_at_300_°C_per_s": "2.8e+12", "log10_rate_constant_per_s": {"rev-vdW-DF2": [2.2, 4.0, 5.3], "r²SCAN+rVV10": [1.4, 3.4, 4.7], "optB88-vdW": [2.2, 4.0, 5.2], "RPBE": [0.4, 2.5, 4.0], "range": [1.8, 1.5, 1.3], "range_without_RPBE": [0.8, 0.6, 0.6]}}}, "in_rev-vdW-DF2": {"apart": {"CH2C(O)CHC(O)O*": "C to 1 Rh (×2); O to 2 Rh (×2); O to 1 Rh", "O*": "O to 4 Rh", "CHC(O)CHC(O)O*": "C to 2 Rh (×2); O to 1 Rh (×2); C to 1 Rh; O to 2 Rh", "OH*": "O to 2 Rh"}, "along_the_path": {"before": {"eV_against_the_top_on_the_structures_mesh": -1.14, "parting_C1–H3_Å": 1.09, "forming_H3–O11_Å": 2.35, "bonded": "C to 1 Rh (×2); O to 2 Rh (×3); O to 1 Rh"}, "top": {"eV_against_the_top_on_the_structures_mesh": 0.0, "parting_C1–H3_Å": 1.53, "forming_H3–O11_Å": 1.16, "bonded": "C to 1 Rh (×4); O to 2 Rh (×3); O to 1 Rh"}, "after": {"eV_against_the_top_on_the_structures_mesh": -0.58, "parting_C1–H3_Å": 3.08, "forming_H3–O11_Å": 0.98, "bonded": "C to 2 Rh; C to 1 Rh (×2); O to 2 Rh (×3); O to 1 Rh"}}, "at_the_top": {"bonds_to_the_slab_Å": {"C1–Rh(s)": [2.02], "C4–Rh(s)": [2.54], "O5–Rh(s)": [2.11, 2.15], "C6–Rh(s)": [2.15], "C8–Rh(s)": [2.52], "O9–Rh(s)": [2.15, 2.17], "O10–Rh(s)": [2.11], "O11–Rh(s)": [2.0, 2.02]}, "own_bonds_Å": {"C1–C4": 1.43, "C4–O5": 1.34, "C4–C6": 1.46, "C6–C8": 1.47, "C8–O9": 1.33, "C8–O10": 1.28, "H3–O11": 1.16}, "bader_charge_e": -1.78, "bader_charges_e": {"C1": -0.28, "C4": 0.57, "O5": -1.0, "C6": -0.1, "C8": 1.35, "O9": -1.02, "O10": -1.05, "O11": -0.87}, "work_function_eV": {"clean": 5.37, "with_it": 5.36}, "d_band_centre_of_the_bonded_atoms_when_clean_eV": -1.69, "largest_move_of_a_slab_atom_Å": 0.14, "wavenumbers_cm-1": "1177i 138 161 190 267 272 299 313 318 358 377 431 449 487 517 597 606 632 693 715 803 853 904 993 1120 1180 1191 1209 1252 1298 1359 2997 3068", "structure_Å": "C1 0.00 0.00 2.02; H2 -0.89 -0.08 2.67; H3 0.70 -1.35 1.87; C4 0.68 1.26 1.95; O5 1.99 1.23 1.63; C6 0.02 2.55 2.14; H7 -0.93 2.54 2.67; C8 0.63 3.88 1.97; O9 1.92 4.02 1.67; O10 -0.09 4.93 2.12; O11 0.93 -2.43 1.53; Rh(s) -0.41 -0.01 0.05; Rh(s) 2.40 -0.05 0.02; Rh(s) 2.43 2.66 0.09; Rh(s) -0.44 2.65 0.04; Rh(s) 2.36 5.40 0.06; Rh(s) -0.44 5.36 0.08; Rh(s) -0.43 -2.72 0.09; Rh(s) 2.34 -2.70 0.10"}}, "run_times": ["a search for a fragment's poses with the learned potential PET-MAD (90 atoms): 1,053 s on 16 vCPUs (Intel Xeon).", "a search for a step's saddles with the learned potential PET-MAD (91 atoms): 1,965 s on 16 vCPUs (AMD EPYC).", "rev-vdW-DF2 search for a saddle and its ends in our DFT code, with the learned potential PET-MAD choosing the steps (91 atoms): 625 s on 16 vCPUs (AMD EPYC).", "rev-vdW-DF2 relaxation of a slab in our DFT code (80 atoms): 67 s on 16 vCPUs (Intel Xeon).", "rev-vdW-DF2 single point on a slab in our DFT code, with a search for lower electronic states, 3 runs (80 to 91 atoms): 36 to 627 s each on 16 vCPUs (AMD EPYC).", "r²SCAN+rVV10 single point on a slab in our DFT code, with a search for lower electronic states, 2 runs (80 to 91 atoms): 157 to 237 s each on 16 vCPUs (AMD EPYC).", "optB88-vdW single point on a slab in our DFT code, with a search for lower electronic states, 2 runs (80 to 91 atoms): 93 to 129 s each on 16 vCPUs (AMD EPYC, Intel Xeon).", "RPBE single point on a slab in our DFT code, with a search for lower electronic states, 2 runs (80 to 91 atoms): 91 to 153 s each on 16 vCPUs (AMD EPYC, Intel Xeon).", "searches for saddles and their ends with a learned potential, and not DFT (91 atoms): 17 s on one shared H100.", "rev-vdW-DF2 force constants of an adsorbate by finite differences in our DFT code, 2 runs (91 atoms): 632 to 1,067 s each on 16 vCPUs (AMD EPYC)."]}